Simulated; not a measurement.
{"formula": "TlTaSe3", "space_group": "Pnma", "property": "refractive index and optical absorption", "method": {"name": "r²SCAN with spin–orbit coupling, by independent particles, with the shift that would give HSE06's gap without the coupling, and without excitons, local fields or phonons", "program": "dft", "known_error": "In our tests it missed 15 measured gaps of compounds of Tl, Pb or Bi by 0.4 eV on average, mostly too low, and eight refractive indices were 4% too high."}, "notes": ["Each transition is smeared by 0.1 eV, which limits how well an onset is placed."], "caution": "Some of these results are doubtful; see the notes after them.", "structure": {"cell": {"a": 9.546, "b": 3.633, "c": 14.813}, "sites": [["Tl", "4c", -0.0225, 0.25, 0.1714], ["Ta", "4c", 0.1627, 0.25, 0.5714], ["Se", "4c", 0.027, 0.25, 0.3996], ["Se", "4c", 0.1825, 0.25, -0.0009], ["Se", "4c", 0.257, 0.25, 0.7197]], "relaxed_in": "r²SCAN+rVV10", "starting_structure": "a calculated one from the Materials Project"}, "values": {"refractive_index_at_long_wavelengths": 3.8, "electronic_permittivity": 14.4, "refractive_index_at_589_nm": 3.65, "refractive_index_at_589_nm_by_polarisation": {"along a": 3.8, "along b": 3.01, "along c": 4.08}, "birefringence_at_long_wavelengths": 1.029, "birefringence_at_589_nm": 1.072, "abbe_number": null, "onset_of_direct_absorption_at_1_per_μm_eV": 0.72, "onset_above_band_gap_eV": 0.08, "onset_of_direct_absorption_at_10_per_μm_eV": 0.98, "direct_absorption_at_589_nm_per_μm": 11, "efficiency_of_an_ideal_solar_cell_0.5_μm_thick_by_direct_absorption_percent": 19.7}, "ground_state": {"method": "r²SCAN+rVV10", "program": "dft", "energy_above_hull_meV_per_atom": 0, "magnetic_order": "none"}, "notes_on_the_results": {"notes": ["Every transition is moved up by 0.25 eV, which without the coupling would make the least direct gap 0.65 eV, as in HSE06. The coupling leaves r²SCAN's least direct gap as it is. It leaves r²SCAN's band gap as it is, so the band gap is taken as the 0.63 eV in HSE06.", "The polarisations' onsets lie close together: their spread, from where one reaches 1 per μm to where all do, is 0.05 eV.", "Up to 8 eV, the mean ε₂, smoothed by 0.1 eV, has peaks of 9.5 at 1.1 eV, 13 at 3.1 eV and 10 at 5.4 eV.", "Light of 589 nm lies above the direct gap, so the index there is the real part of a complex one, which we haven't tested and which can change fast with the wavelength. The mean index rises by 0.5321 from 656 to 486 nm, for an Abbe number of 5.0, which doesn't count, since the crystal absorbs at or near those wavelengths.", "Sunlight (AM1.5G) offers 61.3 mA/cm² above the band gap of 0.63 eV, of which a film 500 nm thick on a mirror, with no reflection at its front, absorbs 59.3. With only the radiative loss of a perfect absorber with that gap, a film's efficiency would be 19.7%.", "Without the coupling, by the same functional and shift, absorption would reach 1 per μm at 0.80 eV, which is 0.17 eV above its band gap of 0.63 eV; at 589 nm the absorption would be 8.6 per μm and the index 3.51; a film's efficiency would be 18.5%.", "The onsets share the error of HSE06's gap. In our tests on 27 semiconductors to which it gave under 1 eV, HSE06 missed the measured gap by 0.2 eV on average.", "The remaining notes are on the crystal's structure and ground state.", "The ground state's band edges weren't searched for again with spin–orbit coupling, so its gap with that may be too wide.", "In r²SCAN+rVV10, a gap as narrow as this crystal's is often half the real one, or less."]}, "run_times": {"this_property": ["r²SCAN single point, 2 runs (20 atoms): 12 s (20 k-points) and 28 s (84 k-points) on 4 vCPUs (AMD EPYC).", "r²SCAN single point with band energies, 3 runs (20 atoms, 60 k-points): from 12 s (bands at 16 k-points) to 33 s (bands at 83 k-points) on 16 vCPUs (AMD EPYC), summing to 61 s.", "r²SCAN single point with band energies (20 atoms, 60 k-points, bands at 6 k-points): 25 s on 4 vCPUs (AMD EPYC).", "HSE06 single point with band energies (20 atoms, 32 k-points, bands at 5 k-points): 63 s on 32 vCPUs (AMD EPYC).", "HSE06 single point (20 atoms, 32 k-points): 3.7 min on 32 vCPUs (AMD EPYC).", "r²SCAN+SOC single point with band energies (20 atoms, 36 k-points, with a search for the band edges over many further k-points): 32 s on 16 vCPUs (AMD EPYC).", "r²SCAN+SOC ground state and band symmetries (20 atoms, 64 k-points): 7.5 min on 16 vCPUs (AMD EPYC).", "r²SCAN+SOC single point with independent-particle optics (20 atoms, 72 k-points, 576-point k-mesh for the optics, 522 bands): 11 min on 16 vCPUs (AMD EPYC).", "r²SCAN single point with independent-particle optics (20 atoms, 72 k-points, 576-point k-mesh for the optics, 261 bands): 99 s on 16 vCPUs (AMD EPYC).", "r²SCAN single point with independent-particle optics (20 atoms, 72 k-points, 261 bands, k·p interpolation between the k-points): 2.9 min on 4 vCPUs (AMD EPYC).", "Together these used 8.6 vCPU-hours."]}}